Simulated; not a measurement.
{"formula": "Pd4Zn3", "space_group": "R-3", "property": "Bader charges", "method": {"name": "r²SCAN, with Bader's analysis of the density", "program": "our DFT code", "known_error": "In our tests on over 100 crystals, our DFT code's and VASP's mean charges of an element differed by 0.01 e in the median, and by about 0.3 e at most, in perchlorates, where our DFT code's match a calculation with all the electrons."}, "notes": ["Sites are numbered by element in the order of the structure's list, and are given only where an element's atoms differ by 0.05 e or more.", "A Bader charge is not an oxidation state: in a salt it's usually smaller, and in an alloy it also counts how the atoms share the space.", "Our own script averages the atoms' charges, and gives any maximum of the density on a bond between two like atoms of a non-metal or metalloid to those atoms.", "Electrons between the atoms, as in an electride, count as an atom's unless the density has a maximum there."], "values": {"mean_charges_e": {"Pd": -0.37, "Zn": 0.5}, "charges_of_unlike_sites_e": {"Pd1": -0.23, "Pd2": -0.38, "Pd3": -0.4}, "mean_basin_volumes_Å3": {"Pd": 16.3, "Zn": 11.1}}, "structure": {"cell": {"a": 11.355, "c": 5.304}, "sites": [["Pd", "3a", 0, 0, 0], ["Pd", "3b", 0, 0, 0.5], ["Pd", "18f", 0.0498, 0.2473, 0.1726], ["Zn", "18f", 0.0476, 0.2316, 0.6798]], "relaxed_in": "r²SCAN", "starting_structure": "a calculated one from the Alexandria database"}, "ground_state": {"method": "r²SCAN", "program": "our DFT code", "energy_above_hull_meV_per_atom": 13, "magnetic_order": "none"}, "run_times": {"this_property": ["Our DFT code, r²SCAN single point with Bader charges (14 atoms, 490 k-points): 18 s on 16 vCPUs (AMD EPYC)."]}}